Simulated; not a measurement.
{"formula": "CaCu2O4", "space_group": "Pbcm", "property": "elastic stiffness", "method": {"name": "r²SCAN, from the stresses under strains of about 1% with the atoms relaxed, at 0 K", "program": "dft", "known_error": "In our tests of r²SCAN on semiconductors and insulators without moments, the bulk modulus was typically 6% from the measured one (167 crystals), and the shear modulus 4%, mostly too high (57)."}, "notes": ["The constants are the independent ones, in Voigt's notation, with x along a and y in the plane of a and b.", "The first three moduli are a polycrystal's, as Hill's means of Reuss's and Voigt's bounds, and they give the sound speeds and the Debye temperature. The hydrostatic bulk modulus is a single crystal's, in the limit of zero pressure. The minimum conductivity is Cahill's estimate of what vibrations alone would carry in the same solid fully disordered, at high temperature, and isn't the crystal's.", "An elastically stable crystal can still have unstable vibrations.", "The remaining notes are on the crystal's structure and ground state.", "In our tests on oxides and fluorides of Cu or Ag that is beyond divalent, the gap in r²SCAN was typically 45 to 65% narrower than HSE06's, which may itself be too wide."], "structure": {"cell": {"a": 3.409, "b": 10.147, "c": 9.22}, "sites": [["Ca", "4d", 0.0969, 0.1551, 0.25], ["Cu", "8e", 0.368, 0.6123, 0.5688], ["O", "4c", 0.9297, 0.25, 0], ["O", "4d", 0.3972, 0.8133, 0.25], ["O", "8e", 0.3854, 0.542, 0.1121]], "relaxed_in": "r²SCAN", "starting_structure": "a calculated one from the Alexandria database"}, "values": {"bulk_modulus_GPa": 81.3, "shear_modulus_GPa": 49.5, "young_modulus_GPa": 123, "poisson_ratio": 0.25, "elastically_stable": true, "elastic_constants_GPa": {"C11": 110, "C12": 34.6, "C13": 44.3, "C22": 133, "C23": 57.2, "C33": 280, "C44": 78.2, "C55": 34.9, "C66": 29.6}, "density_g_per_cm3": 4.81, "hydrostatic_bulk_modulus_GPa": 74.3, "bulk_modulus_bounds_GPa": [74.3, 88.3], "shear_modulus_bounds_GPa": [44.6, 54.3], "universal_anisotropy_index": 1.3, "bulk_over_shear_modulus": 1.64, "young_moduli_along_x_y_z_GPa": [97.5, 115, 247], "linear_compressibilities_along_x_y_z_per_TPa": [6.91, 5.1, 1.44], "longitudinal_sound_speed_km_per_s": 5.53, "transverse_sound_speed_km_per_s": 3.21, "mean_sound_speed_km_per_s": 3.56, "debye_temperature_K": 471, "minimum_lattice_thermal_conductivity_W_per_m_K": 1.3}, "ground_state": {"method": "r²SCAN", "program": "dft", "energy_above_hull_meV_per_atom": 24, "magnetic_order": "none"}, "notes_on_the_results": {"notes": ["The remaining notes are on the crystal's structure and ground state.", "The crystal lies 24 meV per atom above another structure of this formula, one from the Materials Project in space group I4_1/a."]}, "run_times": {"this_property": ["r²SCAN relaxation in a fixed cell for the elastic constants, 7 runs (28 atoms, 162 k-points): from 18 s (1 step) to 65 s (4 steps) on 16 vCPUs, summing to 4.9 min.", "r²SCAN single point for the elastic constants (28 atoms, 162 k-points): 13 s on 16 vCPUs (AMD EPYC).", "Together these used 82 vCPU-minutes."]}}